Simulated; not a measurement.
{"formula": "Th2OsInPb", "space_group": "P2_1/m", "property": "optical response and colour of a metal", "method": {"name": "r²SCAN", "program": "dft", "known_error": "In our tests on 21 metals, its reflectance near 633 nm missed the measured one by 4 percentage points in the median, but by 19 to 28 in copper, TiN and AuAl₂, and in an earlier test by 38 in VN."}, "notes": ["The spectrum is that of independent particles, without local fields or spin–orbit coupling. The free electrons' damping isn't calculated, but taken as 0.1 eV. The transitions between bands are smeared by 0.1 eV, and their lifetimes, which would smooth peaks and dips, are left out.", "A reflectance is a flat surface's at normal incidence, and the colour is that of its mirror reflection in daylight. They and ε are means over polarisations. The film is free-standing and has that mean ε, and the sunlight is AM1.5G. The sphere is far smaller than the wavelength, and a value for a range is a mean over photon energy.", "The lowest plasmon is taken as the first energy at which ε₁ rises through zero with an ε₂ under 2, or under 5 if that zero is sharp. The strongest peak of energy loss can lie far higher. Over 8 eV ε₁ often grazes zero, so the plasmon can be many eV wide, and another zero could have counted. Its energy hasn't been tested against measurement."], "values": {"unscreened_plasma_energy_of_free_electrons_eV": 3.62, "least_unscreened_plasma_energy_over_polarisations_eV": 2.55, "polarisation_of_plasmon_and_onset": "in the direction in which the crystal conducts best", "lowest_plasmon_eV": 13.14, "interband_onset_eV": null, "reflectance_percent": {"450 nm": 52, "550 nm": 55, "633 nm": 61, "650 nm": 61}, "permittivity_at_633_nm": {"ε1": -4.0, "ε2": 21}, "interband_ε2": {"0.5 eV": 85, "0.75 eV": 54, "1 eV": 43, "1.25 eV": 37, "1.5 eV": 30, "2 eV": 20, "3 eV": 17, "5 eV": 9.8}, "plasmonic_quality_−ε1/ε2_at_633_nm": 0.19, "colour_CIELAB": {"L*": 79, "a*": 3, "b*": 3, "C*": 4}, "sunlight_absorbed_by_an_opaque_piece_percent": 38, "daylight_through_a_10_nm_film_percent": 23, "width_of_hyperbolic_range_eV": 0.0, "absorption_of_a_small_sphere_in_water_um2_per_um3": {"400 to 700 nm": 14, "700 to 1350 nm": 4.0}, "mean_interband_ε2_from_800_to_2500_nm": 46}, "structure": {"cell": {"a": 8.028, "b": 4.244, "c": 8.984, "beta": 115.22}, "sites": [["Th", "2e", 0.0463, 0.25, 0.1917], ["Th", "2e", 0.5649, 0.25, 0.8578], ["Os", "2e", 0.2194, 0.25, 0.9488], ["In", "2e", 0.1224, 0.25, 0.6079], ["Pb", "2e", 0.6466, 0.25, 0.4876]], "relaxed_in": "r²SCAN", "starting_structure": "a calculated one from the Alexandria database"}, "ground_state": {"method": "r²SCAN", "program": "dft", "energy_above_hull_meV_per_atom": 7, "magnetic_order": "none"}, "notes_on_the_results": {"notes": ["The free electrons' plasma energy is 3.62 eV (4.4 at 3° from a, 3.6 along b and 2.6 nearly perpendicular to the ab plane). The plasmon is given for light polarised in the direction in which the crystal conducts best. With the transitions between bands, the lowest plasmon lies at 13.14 eV, where that polarisation's ε₁ rises through zero and ε₂, with the free electrons' part, is 0.59.", "For light polarised in the direction in which the crystal conducts best, the ε₂ of the transitions between bands is already over 1 at 0.3 eV, the lowest energy that is looked at, so no onset is given. A clear window, in which it stays under 1 just above the plasmon, is looked for only where the plasmon lies under 5 eV.", "At 633 nm, by axis, ε is −10 + 21i along b, −8.3 + 18i along a and 6.3 + 25i perpendicular to the ab plane. Depending on the polarisation, the reflectance runs from 54 to 65%, a contrast of 11 points.", "The absorption of a small sphere of it in water has no strong, clear peak between 0.5 and 5 eV, but rises to 53 μm² per μm³ by 5 eV. The sphere's plasmon needs ε₁ near −3.5 and a small ε₂.", "From 0.55 eV to 3.31 eV, ε₁ is negative for one polarisation and positive for another. But to count as hyperbolic it has to be larger in size than ε₂ in both, and no such range is 0.05 eV wide. Within that stretch it comes nearest at 1.36 eV, where ε is −19 + 29i at 5° from a and 12 + 27i nearly perpendicular to the ab plane."]}, "run_times": {"this_property": ["r²SCAN single point with independent-particle optics (10 atoms, 200 k-points, 100-point k-mesh for the optics, 202 bands, k·p interpolation between the k-points): 3.5 min on 4 vCPUs (Intel Xeon)."]}}